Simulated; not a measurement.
{"formula": "CrAmO3", "space_group": "Pnma", "property": "refractive index and optical absorption", "method": {"name": "r²SCAN+U by independent particles, moved to HSE06's gap, without excitons, local fields, phonons or spin–orbit coupling", "program": "dft", "known_error": "We have no test on magnets, and in our tests on 54 other crystals with direct gaps over 1.2 eV, it missed the refractive index measured below the gap by 3% on average."}, "notes": ["Spin–orbit coupling, which is left out, splits a partly filled f shell, and may change the gap and this spectrum markedly.", "HSE06 can hold up moments and open a false gap in a compound that is really a metal, as many with one d electron or a mixed valence are.", "The onsets share the error of HSE06's gap. We have no test on such magnets, and in our tests on four magnetic dioxides of actinides HSE06 missed the measured gap by 0.3 eV on average.", "Coordinates of k are in the reciprocal axes of the conventional cell.", "The remaining notes are on the crystal's structure and ground state.", "Nearly all the compounds of Am from which the hull is built are copies of like elements' compounds, so a missing competing phase is likelier than usual.", "A partly filled 5f shell has several states in r²SCAN, and a calculation can end in one that is up to 0.1 eV per atom above the lowest, with another gap and another ranking of the magnetic orders. In our tests against measurement, r²SCAN bound trivalent americium too weakly, by about 0.8 eV for each Am atom, and tetravalent by 0.4. So it can make americium divalent where it really isn't.", "The ground state's moments on americium are the spins alone, without the orbital moments that spin–orbit coupling brings. In trivalent americium, the usual kind, the orbital moment cancels the spin, so americium may really have no moment.", "r²SCAN puts the filled 5f levels of americium too high and the empty ones too low, so the real gap may be much wider than r²SCAN's, as it was by 1.5 to 2 eV in our tests of three dioxides.", "r²SCAN+U can choose the wrong magnetic order, or give one to a crystal that really has none."], "caution": "Some of these results are doubtful; see the notes after them.", "structure": {"cell": {"a": 5.451, "b": 7.746, "c": 5.413}, "sites": [["Cr", "4a", 0, 0, 0], ["Am", "4c", 0.035, 0.25, 0.4986], ["O", "4c", 0.4841, 0.25, 0.5674], ["O", "8d", 0.1948, 0.5321, 0.6945]], "relaxed_in": "r²SCAN+U (U = 1 eV on Cr)", "starting_structure": "a guess, made by putting other elements into another crystal's structure, with its cell estimated from like compounds, by learned potentials and a fit to DFT's volumes"}, "values": {"refractive_index_at_long_wavelengths": 2.32, "electronic_permittivity": 5.36, "refractive_index_at_589_nm": 2.45, "refractive_index_at_589_nm_by_polarisation": {"along a": 2.4, "along b": 2.53, "along c": 2.42}, "birefringence_at_long_wavelengths": 0.082, "birefringence_at_589_nm": 0.132, "abbe_number": 8.6, "onset_of_direct_absorption_at_1_per_μm_eV": 2.81, "onset_above_band_gap_eV": 0.0, "onset_of_direct_absorption_at_10_per_μm_eV": 3.06, "direct_absorption_at_589_nm_per_μm": 0, "efficiency_of_an_ideal_solar_cell_0.5_μm_thick_by_direct_absorption_percent": 6.9}, "ground_state": {"method": "r²SCAN+U", "program": "dft", "energy_above_hull_meV_per_atom": 0, "magnetic_order": "ferrimagnetic"}, "notes_on_the_results": {"notes": ["Every transition is moved up by 2.39 eV, which makes the least direct gap 2.81 eV, as in HSE06. That is also its band gap.", "The transition across r²SCAN+U's least direct gap, at the zone-boundary point k = (0.5, 0, 0.5), is weak: its Kane energy 2|p|²/m is 0.02 eV, as a mean over polarisations (0.00 along a, 0.04 along b and 0.01 along c). Several states lie at each end, and the Kane energy is summed over those at one end. No transition at that point up to 3.0 eV higher has a mean Kane energy of 1 eV.", "Some polarisation reaches 1 per μm at 2.81 eV, and at 2.91 eV all of them do, a spread of 0.09 eV. By axis, it is first reached at 2.91 eV along a, 2.81 eV along b and 2.86 eV along c.", "Up to 10 eV, the mean ε₂, smoothed by 0.1 eV, has peaks of 5.6 at 3.2 eV and 6.5 at 8.7 eV.", "Sunlight (AM1.5G) offers 3.0 mA/cm² above the band gap of 2.81 eV, of which a film 500 nm thick on a mirror, with no reflection at its front, absorbs 3.0. With only the radiative loss of a perfect absorber with that gap, a film's efficiency would be 6.9%. That is as uncertain as the absorption near the edge.", "The shift exceeds the gap that it corrects, so the strength of the absorption near the edge is uncertain. Where that absorption is strong, the index is uncertain too, even at long wavelengths. In a magnet one shift for all transitions is crude, and those within an ion's own shell, which colour many such crystals, are missing. Its magnetic order, with its orbitals, has less symmetry than the given structure, and so adds to any difference between polarisations. Domains, or warmth, would average that part out. With Am, spin–orbit coupling could lower the edge by anything from almost nothing to about 1.2 eV, and no value from this spectrum is corrected for that. If p, d or f levels of Am form a band edge, spin–orbit coupling mixes them, which can brighten a weak or forbidden transition, though not one that parity forbids, and can shrink the spread between polarisations. r²SCAN+U misplaces the f levels of Am, so the transitions from or to them are unreliable.", "The order of its spins splits polarisations that the given structure makes alike, so the spread of the onsets is unsure, and the birefringence may owe something to that order."]}, "run_times": {"this_property": ["HSE06 single point with band energies, 2 runs (20 atoms, 36 k-points, bands at 6 k-points, spin-polarised): 7.5 to 9.7 min each on 16 vCPUs (Intel Xeon).", "PBEsol+U single point, 2 runs (20 atoms, 12 k-points, spin-polarised): 15 to 21 s each on 4 vCPUs (Intel Xeon).", "PBEsol+U search for the lowest filling of the orbitals (20 atoms, 12 k-points, spin-polarised, light settings): 2.2 min on 4 vCPUs (Intel Xeon).", "r²SCAN+U single point with independent-particle optics, 2 runs (20 atoms, 200 k-points, spin-polarised): 98 s (1 k-point for the optics, 91 empty bands) and 40 min (121 empty bands, k·p interpolation between the k-points) on 16 vCPUs (Intel Xeon).", "Together these used 16 vCPU-hours."]}}